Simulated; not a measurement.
{"formula": "SrAg2SiSeS3", "space_group": "P1", "property": "relaxed structure and formation energy", "method": {"name": "r²SCAN", "program": "dft", "known_error": "On compounds other than oxides and halides in our tests, it missed measured formation enthalpies by 0.06 eV per atom and volumes by 1.6% on average. Its competing phases and elements may have used any of our builds. Put on one zero, their energies agreed within 0.13 meV per atom in nine of ten, but about one magnetic run in fifty ended in another state."}, "notes": ["A learned potential took the relaxation's first steps, and DFT finished it. No distortion of lower symmetry was looked for, except any that an order of spins or orbitals brings, so the crystal may be unstable against one.", "The hull is built from a list of measured and predicted phases of these elements, in the same method. Most of those were relaxed by a learned potential and then loosely by DFT, which in a few left the potential's cell as it was.", "In our tests the cohesive energies of 22 transition metals missed by 0.4 eV per atom on average, and a compound carries its elements' errors in proportion.", "A label such as Ag1 counts that element's sites, in the structure's order.", "Our list of phases has no other structure of this formula, so none was compared.", "r²SCAN puts Cu's and Ag's filled d levels too high, so such a compound's gap is typically 0.6 to 1.1 eV too narrow, and can close."], "values": {"formation_energy_eV_per_atom": -0.981, "energy_above_hull_meV_per_atom": 16, "cohesive_energy_eV_per_atom": 3.93, "band_gap_eV": 1.0, "gap_is_direct": false, "least_direct_gap_eV": 1.42, "density_g_per_cm3": 4.61, "volume_Å3_per_atom": 22.79, "magnetic_order": "none", "dimensions_of_bonding": 3, "is_polar": true, "nearest_neighbours_Å": {"Si–S": 2.13, "Si–Se": 2.29, "Ag–S": 2.48, "Sr–S": 3.15}, "neighbours": {"Ag1": "3 S (2 at 2.53 and 1 at 2.68 Å), 1 Se at 2.82 Å and 1 Ag at 3.06 Å [AgS₃Se, with angles of 90 to 169°]", "Ag2": "3 S (1 at 2.48, 1 at 2.74 and 1 at 2.76 Å), 1 Se at 2.59 Å and 1 Ag at 3.06 Å [AgS₃Se, with angles of 90, 94, 136 and 163°]", "Sr": "6 S at 3.15 to 3.33 Å and 2 Se at 3.20 and 3.29 Å [SrS₆Se₂ triangular dodecahedron]", "Si": "3 S at 2.13 Å and 1 Se at 2.29 Å [SiS₃Se tetrahedron]", "Se": "1 Si at 2.29 Å, 2 Ag at 2.59 and 2.82 Å and 2 Sr at 3.20 and 3.29 Å", "S1, S2 and S3": "1 Si at 2.13 Å, 2 Ag at 2.48 to 2.76 Å and 2 Sr at 3.15 to 3.33 Å"}, "shortest_distances_of_other_pairs_Å": {"Ag–Si": 3.67, "Ag–Sr": 3.75, "Sr–Si": 3.8}, "lowest_mixture_of_other_formulas": [{"formula": "SrAg2SiS4", "space_group": "I222", "share_of_atoms": 0.333, "formation_energy_eV_per_atom": -1.022, "structure_is_from": "Alexandria"}, {"formula": "Ag8SiSe6", "space_group": "Pmn2_1", "share_of_atoms": 0.312, "formation_energy_eV_per_atom": -0.249, "structure_is_from": "Alexandria"}, {"formula": "Sr2SiS4", "space_group": "P2_1/m", "share_of_atoms": 0.243, "formation_energy_eV_per_atom": -1.819, "structure_is_from": "the Materials Project"}, {"formula": "SrSi2S5", "space_group": "I-42d", "share_of_atoms": 0.111, "formation_energy_eV_per_atom": -1.229, "structure_is_from": "our own calculations"}], "energy_above_that_mixture_meV_per_atom": 16}, "structure": {"cell": {"a": 6.167, "b": 6.19, "c": 6.189, "alpha": 111.87, "beta": 102.84, "gamma": 112.93}, "sites": [["Ag", "1a", 0, 0, 0], ["Ag", "1a", 0.4114, -0.0004, 0.3831], ["Sr", "1a", 0.2029, 0.5058, 0.6864], ["Si", "1a", 0.688, 0.4887, 0.1705], ["Se", "1a", 0.0402, 0.8768, 0.5289], ["S", "1a", 0.352, 0.493, 0.2], ["S", "1a", 0.6769, 0.1353, 0.1571], ["S", "1a", 0.7204, 0.4972, 0.838]], "relaxed_in": "r²SCAN", "before_relaxation": {"source": "a calculated one from the Open Quantum Materials Database", "space_group": "P1", "cell": {"a": 6.209, "b": 6.229, "c": 6.231, "alpha": 111.5, "beta": 102.87, "gamma": 113.19}, "sites": [["Ag", "1a", 0, 0, 0], ["Ag", "1a", 0.4142, 0.0028, 0.3845], ["Sr", "1a", 0.2052, 0.5018, 0.6903], ["Si", "1a", 0.6911, 0.489, 0.1737], ["Se", "1a", 0.0466, 0.8746, 0.5325], ["S", "1a", 0.3549, 0.492, 0.2022], ["S", "1a", 0.6821, 0.1369, 0.1622], ["S", "1a", 0.7226, 0.4991, 0.8418]]}}, "notes_on_the_results": {"notes": ["Through its 1 Se and 3 S, each Ag shares edges with 4 Sr, and corners with 4 Ag (Ag–S/Se–Ag 134 to 141°) and 4 Si. Through its 2 Se and 6 S, Sr shares edges with 8 Ag and 2 Si, and corners with 8 Sr and 4 Si. Through its 1 Se and 3 S, Si shares edges with 2 Sr, and corners with 8 Ag and 4 Sr.", "The formation energy is relative to fcc Ag, fcc Sr (ferromagnetic in r²SCAN, unlike the real metal; the moments lower that metal by about 8 meV per Sr atom), diamond Si, trigonal Se and orthorhombic S₈.", "No moments survive from a start with parallel spins.", "The band gap is indirect, from the zone-boundary point k = (0.5, −0.5, 0.5) to Γ. The least direct gap lies at the zone-boundary point k = (0.5, −0.5, 0.5). Here k is in the reciprocal axes of the conventional cell."]}, "run_times": {"relaxation_and_ground_state": ["The learned potential PET-MAD, first guess at the structure, which DFT may not use (8 atoms): 10 s on 4 vCPUs (Intel Xeon).", "r²SCAN single point, 2 runs (8 atoms): 24 s (4×4×4 k-mesh, spin-polarised) and 34 s (6×6×6 k-mesh) on 4 vCPUs (AMD EPYC).", "r²SCAN relaxation (8 atoms, 4×4×4 k-mesh, 6 steps): 13 s on 16 vCPUs (AMD EPYC).", "r²SCAN single point with band energies (8 atoms, 4×4×4 k-mesh, bands at 184 k-points): 15 s on 16 vCPUs (AMD EPYC).", "r²SCAN single point with band energies (8 atoms, 4×4×4 k-mesh, bands at 14 k-points): 15 s on 4 vCPUs (AMD EPYC).", "Together these used 13 vCPU-minutes."]}}